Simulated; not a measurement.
{"formula": "Ca(ClO4)2·4H2O", "space_group": "P-1", "property": "band gap", "method": {"name": "HSE06, without phonons or spin–orbit coupling, but for the values that name the coupling", "program": "dft"}, "notes": ["Coordinates of k are in the reciprocal axes of the conventional cell."], "values": {"band_gap_eV": 7.69, "gap_type": "indirect", "valence_top_at": "zone-boundary point k = (0.5, 0.5, 0.5)", "conduction_bottom_at": "Γ", "least_direct_gap_eV": 7.72, "least_direct_gap_at": "Γ", "band_gap_with_spin_orbit_eV": 7.69}, "structure": {"cell": {"a": 5.329, "b": 7.8, "c": 11.251, "alpha": 81.65, "beta": 90.4, "gamma": 89.54}, "sites": [["Ca", "2i", 0.0105, 0.2673, 0.2583], ["H", "2i", 0.1763, 0.5925, 0.3211], ["H", "2i", 0.1703, 0.996, 0.8827], ["H", "2i", 0.2955, 0.9403, 0.2881], ["H", "2i", 0.2956, 0.8278, 0.9486], ["H", "2i", 0.3153, 0.5875, 0.2018], ["H", "2i", 0.3153, 0.6847, 0.543], ["H", "2i", 0.4312, 0.5591, 0.6494], ["H", "2i", 0.4554, 0.0616, 0.1972], ["Cl", "2i", 0.1818, 0.1656, 0.5837], ["Cl", "2i", 0.2616, 0.3371, 0.9388], ["O", "2i", 0.069, 0.7737, 0.3909], ["O", "2i", 0.0667, 0.2243, 0.9066], ["O", "2i", 0.1852, 0.9777, 0.6051], ["O", "2i", 0.2398, 0.2245, 0.459], ["O", "2i", 0.2395, 0.3597, 0.0636], ["O", "2i", 0.2441, 0.5043, 0.8648], ["O", "2i", 0.2448, 0.886, 0.8695], ["O", "2i", 0.2618, 0.514, 0.2744], ["O", "2i", 0.2744, 0.6138, 0.6178], ["O", "2i", 0.287, 0.0453, 0.2308], ["O", "2i", 0.3645, 0.2311, 0.6594], ["O", "2i", 0.4934, 0.738, 0.0799]], "relaxed_in": "r²SCAN+rVV10", "starting_structure": "a calculated one from the Materials Project"}, "ground_state": {"method": "r²SCAN+rVV10", "program": "dft", "energy_above_hull_meV_per_atom": 30, "band_gap_eV": 6.3, "magnetic_order": "none"}, "notes_on_the_results": {"notes": ["Spin–orbit coupling doesn't change the gap in r²SCAN on this structure, and so is taken not to change HSE06's."], "on_the_method": {"known_error": "In our tests on 19 crystals other than halides to which it gave over 6 eV, HSE06 missed the measured gap, mostly an edge of absorption, by 0.65 eV on average, and was usually too narrow."}}, "run_times": {"this_property": ["HSE06 single point with band energies (46 atoms, 12 k-points, bands at 4 k-points): 27 s on 16 vCPUs (AMD EPYC).", "r²SCAN single point, 2 runs (46 atoms): 8 s (24 k-points) and 20 s (96 k-points) on 16 vCPUs (AMD EPYC).", "r²SCAN single point with band energies, 2 runs (46 atoms, 24 k-points): 14 s (bands at 29 k-points) and 28 s (bands at 106 k-points) on 16 vCPUs (AMD EPYC).", "r²SCAN+SOC single point with band energies (46 atoms, 24 k-points, with a search for the band edges over many further k-points): 26 s on 16 vCPUs (AMD EPYC).", "Together these used 33 vCPU-minutes.", "Of these, the runs added for a study of the band edges with spin–orbit coupling (methods run: r²SCAN, r²SCAN+SOC) used 26 vCPU-minutes.", "A calculation may also rest on runs that weren't added for it."]}}